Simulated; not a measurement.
{"formula": "Ra3NCl3", "space_group": "C2/m", "property": "electric field gradients and quadrupole couplings", "method": {"name": "r²SCAN+rVV10", "program": "dft", "known_error": "In our tests on 74 crystals, 83 quadrupole couplings of various elements lay typically 10% from the measured ones, and within 25% four times in five, though small ones can be far off."}, "notes": ["The gradients are for atoms at rest. Vzz is the tensor's principal value of largest size. A coupling is the size of eQVzz/h, for the isotope's tabulated quadrupole moment Q (Stone, IAEA, INDC(NDS)-0833, 2021). A site's number counts its element's sites in the structure's order.", "We haven't compared a gradient at Ra1 and Ra2 with measurement, so the known error doesn't cover it.", "The values leave out spin–orbit coupling.", "The remaining notes are on the crystal's structure and ground state.", "Nearly all the compounds of Ra from which the hull is built are copies of like elements' compounds, so a missing competing phase is likelier than usual.", "The gap in r²SCAN+rVV10 is typically 20 to 30% too narrow, by our tests."], "caution": "Some of these results are doubtful; see the notes after them.", "structure": {"cell": {"a": 8.994, "b": 13.755, "c": 8.003, "beta": 100.45}, "sites": [["Ra", "4i", 0.1069, 0, 0.3165], ["Ra", "8j", 0.1976, 0.3525, 0.2231], ["N", "4i", 0.1796, 0, 0.6485], ["Cl", "4g", 0, 0.1645, 0], ["Cl", "4h", 0, 0.2503, 0.5], ["Cl", "4i", 0.3952, 0, 0.1406]], "relaxed_in": "r²SCAN+rVV10", "starting_structure": "a guess, made by putting other elements into another crystal's structure, with its cell estimated from like compounds, by learned potentials and a fit to DFT's volumes"}, "values": {"sites": {"Ra1": {"Vzz_1e21_V_per_m2": 51.1, "asymmetry": 0.43}, "Ra2": {"Vzz_1e21_V_per_m2": -26.7, "asymmetry": 0.04}, "N": {"Vzz_1e21_V_per_m2": 1.51, "asymmetry": 0.22, "isotope": "14N", "quadrupole_coupling_size_MHz": 0.748, "highest_NQR_line_MHz": 0.601}, "Cl1": {"Vzz_1e21_V_per_m2": 1.83, "asymmetry": 0.31, "Vzz_axis": "towards a neighbouring Ra", "isotope": "35Cl", "quadrupole_coupling_size_MHz": 3.62, "highest_NQR_line_MHz": 1.84}, "Cl2": {"Vzz_1e21_V_per_m2": -1.76, "asymmetry": 0.84, "Vzz_axis": "along b", "isotope": "35Cl", "quadrupole_coupling_size_MHz": 3.47, "highest_NQR_line_MHz": 1.93}, "Cl3": {"Vzz_1e21_V_per_m2": -4.2, "asymmetry": 0.65, "Vzz_axis": "towards a neighbouring Cl", "isotope": "35Cl", "quadrupole_coupling_size_MHz": 8.3, "highest_NQR_line_MHz": 4.44}}}, "ground_state": {"method": "r²SCAN+rVV10", "program": "dft", "energy_above_hull_meV_per_atom": 75, "magnetic_order": "none"}, "notes_on_the_results": {"notes": ["By Löwdin's projections, Cl1's p orbital along the axis of Vzz holds 1.82 electrons, and the two across it 1.83 each on average; Cl2's p orbital along the axis of Vzz holds 1.84 electrons, and the two across it 1.82 each on average; Cl3's p orbital along the axis of Vzz holds 1.84 electrons, and the two across it 1.82 each on average. These counts move charge from anions to cations, so they compare only between sites with like neighbours, and to about 0.03 electron. In our tests an imbalance of under 0.2 electron followed the gradient poorly.", "Where the asymmetry is near 1, Vzz's sign and axis say little."]}, "run_times": {"this_property": ["r²SCAN+rVV10 single point with electric field gradients (14 atoms, 96 k-points): 20 s on 16 vCPUs (Intel Xeon).", "r²SCAN+rVV10 single point (14 atoms, 96 k-points): 19 s on 16 vCPUs (AMD EPYC).", "Together these used 10 vCPU-minutes."]}}